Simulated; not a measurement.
{"formula": "Sr2Mg12Pt7", "space_group": "P-6", "property": "Bader charges", "method": {"name": "r²SCAN, with Bader's analysis of the density", "program": "our DFT code", "known_error": "In our tests on over 100 crystals, our DFT code's and VASP's mean charges of an element differed by 0.01 e in the median, and by about 0.3 e at most, in perchlorates, where our DFT code's match a calculation with all the electrons."}, "notes": ["Sites are numbered by element in the order of the structure's list, and are given only where an element's atoms differ by 0.05 e or more.", "A Bader charge is not an oxidation state: in a salt it's usually smaller, and in an alloy it also counts how the atoms share the space.", "Our own script averages the atoms' charges, and gives any maximum of the density on a bond between two like atoms of a non-metal or metalloid to those atoms.", "Electrons between the atoms, as in an electride, count as an atom's unless the density has a maximum there.", "The values leave out spin–orbit coupling."], "structure": {"cell": {"a": 10.786, "c": 4.169}, "sites": [["Sr", "1a", 0, 0, 0], ["Sr", "1d", "1/3", "2/3", 0.5], ["Mg", "3j", 0.1009, 0.3876, 0], ["Mg", "3j", 0.3903, 0.2116, 0], ["Mg", "3k", 0.0525, 0.7632, 0.5], ["Mg", "3k", 0.5445, 0.1183, 0.5], ["Pt", "1e", "2/3", "1/3", 0], ["Pt", "3j", 0.0709, 0.6189, 0], ["Pt", "3k", 0.2577, 0.0441, 0.5]], "relaxed_in": "r²SCAN", "starting_structure": "a calculated one from the Alexandria database"}, "values": {"mean_charges_e": {"Sr": 1.39, "Mg": 1.52, "Pt": -3.01}, "charges_of_unlike_sites_e": {"Pt1": -3.03, "Pt2": -2.93, "Pt3": -3.07}, "mean_basin_volumes_Å3": {"Sr": 19.4, "Mg": 6.6, "Pt": 43.1}}, "ground_state": {"method": "r²SCAN", "program": "our DFT code", "energy_above_hull_meV_per_atom": 0, "magnetic_order": "none"}, "run_times": {"this_property": ["Our DFT code, r²SCAN single point with Bader charges (21 atoms, 300 k-points): 28 s on 16 vCPUs (AMD EPYC)."]}}